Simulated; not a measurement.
{"material": "amorphous Sb₂₆Ge₁₂Te₆₂", "family": "selector and phase-change alloys", "design": {"base": "Te", "second": "Ge", "second_percent": 12, "third": "Sb", "third_percent": 26, "fourth": null, "fourth_percent": 0}, "nominal_atomic_percent": {"Ge": 12.0, "Sb": 26.0, "Te": 62.0}, "method": "A learned potential (a NEP) cooled 6 melts of about 100 atoms (starting temperature 1200 K) at 2.1 to 6.3 K/ps, under 0.3 GPa, and another, PET-MAD, annealed them. r²SCAN+rVV10 then relaxed each glass's atoms and volume at 0 K. The melts were cooled under a load, which was chosen to bring six trial glasses near their measured densities. So fast a quench leaves more disorder than a real glass has, and the composition may really crystallise or unmix. The cells were relaxed in r²SCAN+rVV10 at one k-point, without spin, first by VASP and then more tightly by our DFT code, which moved a cell's atoms by up to 1.54 Å. The density, the neighbours, the spectrum and HSE06's levels are our DFT code's, of the cells as it left them. The moduli, the formation energy and any dielectric constant are VASP's, of the cells as VASP had left them. A cell counts as relaxed if no force is over 0.15 eV/Å. A learned potential proposes how the ions follow a strain or a field, and directions in which it slides are pinned. That can leave one cell's modulus a fifth too high. The moduli are Voigt's averages, an upper bound. Neighbours are counted within 0.4 Å of the sum of their covalent radii but not across four-membered rings, and their means are over the atoms. The mean bond length averages each kind of bond's median. The formation energy is from the elements' crystals and molecules, whose runs had their own cutoff and k-meshes, with no correction. The electrons' responses are plain r²SCAN's. The spectrum is our DFT code's, of independent electrons on a 2×2×2 mesh, with the empty bands raised by HSE06's shift. Tauc's line is fitted where α is 100,000 to 400,000 per cm. The index is at 1550 nm, from that spectrum alone. The index leaves out the defects' absorption, below the Tauc gap or under 0.25 eV in r²SCAN. From that cut up to the foot of the range of Tauc's fit, or to 0.2 eV above the cut if that is higher, ε₂ is capped by a curve of Tauc's form, (1 − cut/E)², which is scaled to meet the spectrum there, so that ε₂ falls to zero with no step. That shape is a choice. The index's standard error holds the cut and the cap still. A nearly gapless cell's index can be a fifth from the others'. In plain r²SCAN the mean gap of the cells is 0.46 eV at Γ, but 0.30 eV on the spectrum's mesh, so a gap at Γ can overstate a cell's band gap.", "check_against_measurements": {"summary": "Against measurements on chalcogenide films and glasses, this method's mean error, and its root-mean-square error in a change, were: density 3% low and 4% (32 cases, and 1 with no value); Young's modulus 14% low and 20% (32 cases); index 7% high and 11% (18 cases); dielectric constant κ 4% high and 24% (8 cases, and 2 with no value); Tauc gap 22% low and 29% (27 cases). Over amorphous materials of all sorts, they were 1% high and 2% for 50 bond lengths, and 1% high and 13% for 53 coordination numbers. Between like materials the Tauc gap did no better than predicting no change. There were too few cases to judge dielectric constant κ. No formation energy or thermal conductivity was compared. The check didn't have the cap on the spectrum, or our DFT code's relaxation, spectra and levels, so the errors with those are untested.", "properties": {"density": {"bar": "met", "least_change_taken_as_resolved": "10%"}, "Young's modulus": {"bar": "missed, with an error in a change of 20%, against a bar of 13% and 44% for predicting no change", "least_change_taken_as_resolved": "22%"}, "refractive index": {"bar": "missed, with an error in a change of 11%, against a bar of 3.5% and 22% for predicting no change", "least_change_taken_as_resolved": "13%"}, "mean bond length": {"bar": "missed, with an error in a change of 2.7% among films, against a bar of 2% and 22% for predicting no change", "least_change_taken_as_resolved": "4%"}, "mean coordination number": {"bar": "missed, with an error in a change of 13% (15% among films), against a bar of 10% and 69% for predicting no change", "least_change_taken_as_resolved": "17%"}}, "failed": {"Tauc gap, between like materials": "an error in a change of 29%, against a bar of 9% and 24% for predicting no change"}}, "density_g_per_cm3": {"mean": 5.698, "standard_error": 0.013, "cells": 6}, "youngs_modulus_gpa": null, "refractive_index": {"mean": 4.774, "standard_error": 0.067, "cells": 6}, "tauc_gap_ev": {"mean": 0.65, "standard_error": 0.03, "cells": 6}, "mean_coordination": {"mean": 2.663, "standard_error": 0.023, "cells": 6}, "mean_bond_length_angstrom": {"mean": 2.817, "standard_error": 0.009, "cells": 6}, "formation_energy_ev_per_atom": {"mean": 0.024, "standard_error": 0.002, "cells": 6}, "reuss_lower_bound_on_youngs_modulus_gpa": null, "neighbours": {"Ge": {"Ge": {"number": 0.028, "median_distance_angstrom": 2.584}, "Sb": {"number": 0.083, "median_distance_angstrom": 2.701}, "Te": {"number": 3.361, "median_distance_angstrom": 2.69}}, "Sb": {"Ge": {"number": 0.038, "median_distance_angstrom": 2.701}, "Sb": {"number": 0.077, "median_distance_angstrom": 2.93}, "Te": {"number": 3.154, "median_distance_angstrom": 2.879}}, "Te": {"Ge": {"number": 0.651, "median_distance_angstrom": 2.69}, "Sb": {"number": 1.323, "median_distance_angstrom": 2.879}, "Te": {"number": 0.28, "median_distance_angstrom": 2.825}}}, "spectrum": {"note": "Near and below the gap it includes the defect states that so fast a quench leaves. There one cell's transition can dominate, and so coarse a mesh can exaggerate it.", "photon_energy_ev": [0.2, 0.7, 1.2, 1.7, 2.2, 2.7, 3.2, 3.7], "epsilon_2": [0.0, 3.708, 9.508, 16.48, 20.543, 20.599, 17.785, 14.284]}, "each_cells_hse06_gap_between_levels_at_gamma_ev": [0.758, 0.478, 0.469, 0.701, 0.76, 0.772], "hse06_shift_of_the_spectrum_ev": 0.268, "each_cells_refractive_index": [4.664, 5.066, 4.701, 4.824, 4.753, 4.626], "notes_on_the_results": {"why_null": "Values of youngs_modulus_gpa and reuss_lower_bound_on_youngs_modulus_gpa that aren't known to be sound are left out.", "remarks": ["6 of the 6 melts showed Bragg peaks at first, and ended amorphous only when cooled again, faster.", "Cell 2 gave no response to a field. As VASP had left it, its gap in r²SCAN is under 0.25 eV, which is too narrow for a finite field.", "Cell 3 gave no response to a field. As VASP had left it, its ε∞ was very uneven or far too large, as a level in the gap can make it, and is left out.", "Cell 4 gave no response to a field. As VASP had left it, its Born charges missed their sum rule by over 0.1 e an atom, as a stalled run's can, and it is left out.", "HSE06's highest filled and lowest empty levels at Γ may be a defect's.", "HSE06's shift is how much further apart it puts the six levels on each side of the gap, on average, than r²SCAN does.", "Tauc's line is fitted to the cells' mean r²SCAN spectrum of independent electrons, raised by HSE06's shift, where α is 100,000 to 400,000 cm⁻¹.", "The cells that have a spectrum have a mean density of 5.698 g/cm³.", "These cells' mean spectrum absorbs at the index's wavelength (α is about 30,000 cm⁻¹, before any cap), so that figure is the real part.", "The index depends on the place and the shape of its cut. With a linear ramp from 0.2 eV below the cut to 0.2 eV above it, in place of the cap, it would be 4.763."]}, "run_times": ["melt and quench on a learned NEP in LAMMPS, and an anneal on PET-MAD-S 1.6, 6 runs (100 atoms): 1,099 to 1,368 s each on 4 vCPUs (AMD EPYC).", "r²SCAN+rVV10 relaxation in our DFT code, 6 runs (100 atoms): 135 to 514 s each on 8 vCPUs (AMD EPYC).", "r²SCAN optical spectrum and HSE06 levels in our DFT code, 6 runs (100 atoms): 131 to 246 s each on 16 vCPUs (AMD EPYC, Intel Xeon)."]}